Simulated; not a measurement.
{"formula": "MgScInS4", "space_group": "Imma", "property": "band gap under pressure", "method": {"name": "r²SCAN, from cells of slightly less and more volume with the shape and atoms relaxed, at 0 K", "program": "dft", "known_error": "In our tests of r²SCAN on nine mostly stiff crystals without moments, the gap's dE/d ln V was on average 1.0 eV from the measured one and its dE/dP 7 meV per GPa, though a soft crystal's error per GPa can be many times that."}, "notes": ["The remaining notes are on the crystal's structure and ground state.", "The gap in r²SCAN is typically 20 to 30% too narrow, by our tests."], "caution": "Some of these results are doubtful; see the notes after them.", "values": {"gap_slope_with_pressure_meV_per_GPa": 8.3, "gap_slope_with_log_volume_eV": -0.63, "least_direct_gap_slope_with_log_volume_eV": -0.63, "hydrostatic_bulk_modulus_GPa": 76.3}, "structure": {"cell": {"a": 7.534, "b": 7.568, "c": 10.73}, "sites": [["Mg", "4c", 0.25, 0.25, 0.25], ["Sc", "4a", 0, 0, 0], ["In", "4e", 0, 0.25, 0.6333], ["S", "8h", 0, 0.0198, 0.2393], ["S", "8i", 0.2349, 0.25, 0.0064]], "relaxed_in": "r²SCAN", "starting_structure": "a calculated one from the Alexandria database"}, "ground_state": {"method": "r²SCAN", "program": "dft", "energy_above_hull_meV_per_atom": 9, "band_gap_eV": 1.13, "magnetic_order": "none"}, "notes_on_the_results": {"notes": ["With 2% less and more volume (steps of 0.02 in ln V), and the shape and atoms relaxed, the pressure changes by +1.59 and −1.46 GPa, which is a bulk modulus of 76.3 GPa. Each 1% of volume changes a by 0.34%, b by 0.32% and c by 0.34%.", "The r²SCAN gap changes by +10 meV when squeezed and by −15 meV when stretched, so dE/d ln V is −0.63 eV and dE/dP is 8.3 meV per GPa.", "The gap stays direct, so the least direct gap has nearly the same slope.", "A slope of under 1 eV in the volume is within the method's error, so even its sign is unsure."]}, "run_times": {"this_property": ["r²SCAN relaxation in a fixed cell, 6 runs (14 atoms, 5×5×5 k-mesh): from 12 s (2 steps) to 18 s (4 steps) on 16 vCPUs (AMD EPYC), summing to 87 s.", "r²SCAN single point with band energies, 3 runs (14 atoms, 3×3×3 k-mesh): from 11 s (bands at 18 k-points) to 15 s (bands at 37 k-points) on 4 vCPUs (AMD EPYC), summing to 41 s.", "Together these used 26 vCPU-minutes."]}}